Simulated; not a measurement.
{"series": "The I3 (T2) stacking fault on (0 0 0 1) in hexagonal-diamond crystals", "what_changes": "the crystal", "about": "These values are gathered from the members' own records, and the series may have further members that aren't given here. A pair of members is compared in the methods that have both. The methods disagree on it if two put it in opposite orders, each by more than any stated margin, and it's otherwise too close to tell if one is within that margin. Signs are counted likewise. A percentage is null where the mean size is within the margin. Agreement between methods doesn't show that they're right.", "quantities": [{"quantity": "the fault's energy, in mJ/m²", "methods_and_checks": ["r²SCAN relaxed a member in the DFT code, with plane waves and PAW, and any other functional is a single point on that structure, scaled to its own volume but for HSE06 and TASK. Against measured intrinsic, I2 and single Shockley faults in 20 semiconductors, the median error was 10% (6 mJ/m²) in r²SCAN, 11% in HSE06, 18% in PBEsol and 29% in LDA. r²SCAN missed by a factor of 1.7 to 4.6 in ZnO, where it was low, and in GaN, InN, BeO, ZnS and ZnSe, where it was high. Other stackings' energies weren't checked."], "members": [{"member": "Si", "r2SCAN": -84.1, "HSE06": -79.0, "PBEsol": -70.9, "LDA": -74.5}, {"member": "Ge", "r2SCAN": -88.6, "HSE06": -79.9, "PBEsol": -81.2, "LDA": -85.1}], "agreement": {"margin": 2.0, "all methods": {"on_each_member's_sign": {"agree": 2, "disagree": 0}, "on_each_pair's_order": {"agree": 0, "disagree": 0, "too_close_to_tell": 1}}, "HSE06 against r2SCAN": {"on_each_member's_sign": {"agree": 2, "disagree": 0}, "on_each_pair's_order": {"agree": 0, "disagree": 0, "too_close_to_tell": 1}, "mean_difference": 6.9, "mean_absolute_difference_as_percent_of_the_mean_size": 8.0, "mean_absolute_difference_in_changes_between_members_as_percent_of_their_mean_size": 80.0}, "PBEsol against r2SCAN": {"on_each_member's_sign": {"agree": 2, "disagree": 0}, "on_each_pair's_order": {"agree": 1, "disagree": 0}, "mean_difference": 10.3, "mean_absolute_difference_as_percent_of_the_mean_size": 11.9, "mean_absolute_difference_in_changes_between_members_as_percent_of_their_mean_size": 128.9}, "LDA against r2SCAN": {"on_each_member's_sign": {"agree": 2, "disagree": 0}, "on_each_pair's_order": {"agree": 1, "disagree": 0}, "mean_difference": 6.55, "mean_absolute_difference_as_percent_of_the_mean_size": 7.6, "mean_absolute_difference_in_changes_between_members_as_percent_of_their_mean_size": 135.6}}}, {"quantity": "the narrowing of the gap in the repeated cell, in eV", "methods_and_checks": ["Repeating the fault confines an edge that it doesn't bind, which lessens a narrowing or makes it negative. A lone fault has no such part. r²SCAN relaxed a member in the DFT code, with plane waves and PAW, and any other functional is a single point on that structure, scaled to its own volume but for HSE06 and TASK. Against 12 measured falls of an exciton's energy at stacking faults, HSE06's narrowing had a median error of 23% (0.03 eV). It was within 15% for six of seven faults in 4H-SiC and 78% too large for the (4,1) fault, and 31 to 52% too small in GaN, ZnO and GaAs. Other boundaries' levels weren't checked. Cells half as long again moved five narrowings by 0.02 eV (14%) on average, and more than doubled 3C-SiC's, which is polar."], "members": [{"member": "Si", "HSE06": -0.022, "r2SCAN": -0.022, "TASK": -0.024}, {"member": "Ge", "HSE06": -0.028, "r2SCAN": -0.027, "TASK": -0.027}], "agreement": {"margin": 0.01, "all methods": {"on_each_member's_sign": {"agree": 2, "disagree": 0}, "on_each_pair's_order": {"agree": 0, "disagree": 0, "too_close_to_tell": 1}}, "r2SCAN against HSE06": {"on_each_member's_sign": {"agree": 2, "disagree": 0}, "on_each_pair's_order": {"agree": 0, "disagree": 0, "too_close_to_tell": 1}, "mean_difference": 0.0005, "mean_absolute_difference_as_percent_of_the_mean_size": 2.0, "mean_absolute_difference_in_changes_between_members_as_percent_of_their_mean_size": null}, "TASK against HSE06": {"on_each_member's_sign": {"agree": 2, "disagree": 0}, "on_each_pair's_order": {"agree": 0, "disagree": 0, "too_close_to_tell": 1}, "mean_difference": -0.0005, "mean_absolute_difference_as_percent_of_the_mean_size": 6.0, "mean_absolute_difference_in_changes_between_members_as_percent_of_their_mean_size": null}}}]}